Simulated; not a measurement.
{"formula": "ThNI", "space_group": "P4/nmm", "property": "band gap", "method": {"name": "HSE06, without phonons or spin–orbit coupling, but for the values that name the coupling", "program": "dft", "known_error": "In our tests on 150 semiconductors to which it gave 1 to 4 eV, HSE06 missed the measured gap by 0.3 eV on average, and was up to about 1 eV too narrow in ionic ones."}, "notes": ["The change that spin–orbit coupling makes to the gap is from HSE06 made self-consistent with it.", "In our tests on 16 gaps under 4 eV, HSE06 with the coupling was 0.2 eV narrower than measured on average, and it can be 1 eV narrower in an ionic crystal."], "structure": {"origin_choice": 2, "cell": {"a": 4.108, "c": 9.267}, "sites": [["Th", "2c", 0.25, 0.25, 0.1227], ["N", "2a", 0.75, 0.25, 0], ["I", "2c", 0.25, 0.25, 0.6643]], "relaxed_in": "r²SCAN+rVV10", "starting_structure": "a calculated one from the Materials Project"}, "values": {"band_gap_eV": 3.72, "gap_type": "direct", "valence_top_at": "Γ", "conduction_bottom_at": "Γ", "least_direct_gap_eV": 3.72, "band_gap_with_spin_orbit_eV": 3.43, "least_direct_gap_with_spin_orbit_eV": 3.43}, "ground_state": {"method": "r²SCAN+rVV10", "program": "dft", "energy_above_hull_meV_per_atom": 0, "band_gap_eV": 3.04, "band_gap_with_spin_orbit_eV": 2.8, "magnetic_order": "none"}, "run_times": {"this_property": ["HSE06 single point with band energies (6 atoms, 36 k-points, bands at 2 k-points): 20 s on 16 vCPUs (AMD EPYC).", "HSE06 single point (6 atoms, 32 k-points): 18 s on 16 vCPUs (Intel Xeon).", "HSE06+SOC single point (6 atoms, 32 k-points): 42 s on 16 vCPUs (AMD EPYC).", "Together these used 21 vCPU-minutes."]}}